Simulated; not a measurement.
{"material": "amorphous AlGaO₃ on InGaAs₂", "family": "amorphous insulators on silicon, germanium and other cubic channels", "design": {"channel": "InGaAs2", "host": "Ga", "guest": "Al", "share": 0.5, "nitrogen": 0}, "what": "one periodic stack of amorphous AlGaO₃ and InGaAs₂(001), with two interfaces", "formula": "Al34Ga58In24As40O114", "method": "A stack is periodic, with two abrupt interfaces on InGaAs₂(001), and has no native oxide, interlayer, hydrogen or fixed charge. Both of the channel's faces end in Ga and In. The insulator has just enough extra anions to take the electrons of the faces' cut bonds. The channel is an unstrained, ordered cell of eight atoms, and not a random alloy. The insulator was melted and quenched between the faces by the learned potential PET-MAD, with every mass set to 25 u, under restraints that keep the channel whole, its back bonds free of anions, the anions apart and the film unpolarised. Then r²SCAN relaxed it for up to about eight steps at one k-point, with the channel's inner planes held, and lined up the two sides by the potentials at their atoms. The insulator's edges are medians over 6 cells of the glass alone, which PET-MAD quenched and r²SCAN relaxed. They are from PBE0 with 1/ε∞ of exact exchange, in one snapshot of PET-MAD's zero-point and 300 K vibrations. The channel's edges are HSE06's at r²SCAN's lattice, with the valence edge raised as spin–orbit coupling raises r²SCAN's. The code is our DFT code, but for the channel's lattice and spin–orbit shift and the glass's ε∞, which are VASP's.", "check_against_measurements": {"summary": "This method failed its check, against internal photoemission from one group on 12 channels and photoemission from seven groups on silicon. Between channels, a change in the insulator's conduction edge over the channel's valence edge was 0.68 eV off (root mean square), where 0.5 was allowed and predicting no change gives 0.70. A change of insulator was 0.69 eV off for electrons, against 0.64, and 0.87 for holes, against 0.92. Without silica, both were about twice as far off as predicting no change. Against internal photoemission, the conduction edges of insulators other than silica lay 0.5 eV too low on silicon, on average, and 0.5 eV too high on germanium. Barriers for holes were 0.7 eV too high on average, and Al₂O₃'s and HfO₂'s on silicon 0.9 to 2.3 eV too high. Nine of the alloy channels weren't compared, SiGe among them. The channel's gap, which the barrier for electrons subtracts, is unchecked, as are the density, the permittivity and the bonds.", "properties": {}}, "caveats": ["The potential feels no long-range field, and it sets where the ions near the interface end up, and so the interface's dipole. Melting eight pairs again in r²SCAN moved their mean barriers by up to 0.7 eV, and the standard errors leave that out.", "A stack has a gap if r²SCAN gives it over 0.3 eV at its one k-point. The others are averaged in, and the mean is unsound if they are the majority.", "By our own rule, a cell is partly crystallised if its cations' strongest Bragg peak is over half a perfect crystal's. Glassy ones have 0.15 to 0.4 of it, and some lie between.", "The hybrid's gaps of these glasses can miss those of real films by about 2 eV either way. Silica's is 9.9 eV against a measured 8.9 (Afanas'ev and Stesmans, 2000)."], "against_photoemission": "This very pair wasn't compared. In the check's Al₂O₃ on InGaAs₂, the insulator's conduction edge over the channel's valence edge is 0.27 eV below one group's measured value, and the barrier for holes is 1.33 eV above what follows from that group's gap of the insulator. This design may miss by another amount.", "this_stack": {"electron_barrier_ev": 1.396, "hole_barrier_ev": 3.91, "r2scan_gap_at_one_k_point_ev": 1.406}, "mean_of_all_stacks": {"electron_barrier_ev": 1.327, "hole_barrier_ev": 3.98, "percent_with_a_gap": 100.0}, "partly_crystallised": false, "strongest_bragg_peak_of_the_cations": 0.171, "mean_atom_of_the_channel_faces": {"bonds_to_insulator_anions": 2.312, "bonds_to_insulator_cations": 0.375, "bonds_along_the_face": 0.0, "share_with_under_four_bonds": 0.062}, "largest_force_left_ev_angstrom": 0.078, "quench_ps": 14.1, "structure_from_learned_potential": {"lattice_angstrom": [[11.782, 0.0, 0.0], [0.0, 11.782, 0.0], [0.0, 0.0, 33.757]], "sites_fractional": [["Ga", 0.03, 0.0195, 0.4337], ["In", 0.2392, 0.2544, 0.4484], ["Ga", 0.0242, 0.5214, 0.4268], ["In", 0.2703, 0.7434, 0.4436], ["Ga", 0.4771, 0.0031, 0.4414], ["In", 0.7706, 0.2614, 0.4346], ["Ga", 0.4822, 0.4645, 0.4304], ["In", 0.7476, 0.7404, 0.4352], ["As", 0.12, 0.3658, 0.3928], ["As", 0.3786, 0.1347, 0.3953], ["As", 0.1214, 0.8646, 0.3945], ["As", 0.394, 0.6247, 0.3934], ["As", 0.6155, 0.3581, 0.3897], ["As", 0.897, 0.1297, 0.392], ["As", 0.6103, 0.878, 0.3983], ["As", 0.8858, 0.6298, 0.3884], ["Ga", 0.0051, 0.2531, 0.3472], ["In", 0.2505, 0.0007, 0.3521], ["Ga", 0.0049, 0.756, 0.3479], ["In", 0.2519, 0.5009, 0.3505], ["Ga", 0.4935, 0.2413, 0.3481], ["In", 0.7504, 1.0, 0.3513], ["Ga", 0.5043, 0.7508, 0.3496], ["In", 0.7467, 0.4967, 0.3487], ["As", 0.1151, 0.125, 0.3054], ["As", 0.385, 0.375, 0.3054], ["As", 0.1151, 0.625, 0.3054], ["As", 0.385, 0.875, 0.3054], ["As", 0.6151, 0.125, 0.3054], ["As", 0.885, 0.375, 0.3054], ["As", 0.6151, 0.625, 0.3054], ["As", 0.885, 0.875, 0.3054], ["Ga", 0.0, 0.0, 0.2618], ["In", 0.25, 0.25, 0.2618], ["Ga", 0.0, 0.5, 0.2618], ["In", 0.25, 0.75, 0.2618], ["Ga", 0.5, 0.0, 0.2618], ["In", 0.75, 0.25, 0.2618], ["Ga", 0.5, 0.5, 0.2618], ["In", 0.75, 0.75, 0.2618], ["As", 0.1151, 0.375, 0.2181], ["As", 0.385, 0.125, 0.2181], ["As", 0.1151, 0.875, 0.2181], ["As", 0.385, 0.625, 0.2181], ["As", 0.6151, 0.375, 0.2181], ["As", 0.885, 0.125, 0.2181], ["As", 0.6151, 0.875, 0.2181], ["As", 0.885, 0.625, 0.2181], ["Ga", 0.0, 0.25, 0.1745], ["In", 0.25, 0.0, 0.1745], ["Ga", 0.0, 0.75, 0.1745], ["In", 0.25, 0.5, 0.1745], ["Ga", 0.5, 0.25, 0.1745], ["In", 0.75, 0.0, 0.1745], ["Ga", 0.5, 0.75, 0.1745], ["In", 0.75, 0.5, 0.1745], ["As", 0.1151, 0.125, 0.1309], ["As", 0.385, 0.375, 0.1309], ["As", 0.1151, 0.625, 0.1309], ["As", 0.385, 0.875, 0.1309], ["As", 0.6151, 0.125, 0.1309], ["As", 0.885, 0.375, 0.1309], ["As", 0.6151, 0.625, 0.1309], ["As", 0.885, 0.875, 0.1309], ["Ga", 0.0005, 0.004, 0.0883], ["In", 0.2569, 0.2415, 0.0853], ["Ga", 0.0082, 0.4956, 0.0911], ["In", 0.2534, 0.7473, 0.0879], ["Ga", 0.506, 0.9978, 0.0859], ["In", 0.7604, 0.2397, 0.0875], ["Ga", 0.5022, 0.5026, 0.0862], ["In", 0.7448, 0.7572, 0.084], ["As", 0.1127, 0.374, 0.0457], ["As", 0.4005, 0.1245, 0.0387], ["As", 0.1265, 0.8858, 0.0472], ["As", 0.3888, 0.6358, 0.0414], ["As", 0.6202, 0.3664, 0.049], ["As", 0.895, 0.1227, 0.0403], ["As", 0.6045, 0.8781, 0.0373], ["As", 0.9015, 0.6205, 0.0491], ["Ga", 0.9938, 0.2709, 0.9976], ["In", 0.2893, 0.97, 0.9999], ["Ga", 0.9894, 0.7738, 0.0107], ["In", 0.2696, 0.4767, 0.0069], ["Ga", 0.5142, 0.2634, 0.9952], ["In", 0.7306, 0.0259, 0.9979], ["Ga", 0.4694, 0.7361, 0.9799], ["In", 0.777, 0.474, 0.0128], ["O", 0.4476, 0.0364, 0.8084], ["O", 0.1705, 0.0812, 0.45], ["O", 0.9857, 0.093, 0.6797], ["O", 0.0054, 0.234, 0.491], ["O", 0.8367, 0.2844, 0.6869], ["Ga", 0.65, 0.4192, 0.5038], ["O", 0.677, 0.3363, 0.9113], ["O", 0.6218, 0.1141, 0.8874], ["Al", 0.5854, 0.0614, 0.6931], ["O", 0.9067, 0.0496, 0.5513], ["O", 0.3466, 0.3187, 0.608], ["O", 0.3202, 0.6308, 0.495], ["O", 0.6191, 0.3332, 0.6021], ["O", 0.8487, 0.2508, 0.551], ["O", 0.6139, 0.4674, 0.8257], ["O", 0.4666, 0.2722, 0.9411], ["Al", 0.7902, 0.6946, 0.8729], ["O", 0.0276, 0.8413, 0.5606], ["Ga", 0.327, 0.8834, 0.7047], ["O", 0.7858, 0.1454, 0.6246], ["O", 0.8197, 0.9996, 0.9441], ["Ga", 0.4176, 0.4364, 0.9403], ["Al", 0.0943, 0.2013, 0.6798], ["O", 0.9487, 0.6622, 0.7562], ["Ga", 0.5488, 0.8117, 0.8496], ["Ga", 0.0634, 0.8054, 0.6151], ["O", 0.7884, 0.6844, 0.689], ["O", 0.7412, 0.2271, 0.8183], ["O", 0.3313, 0.2004, 0.5095], ["Al", 0.556, 0.2483, 0.9013], ["O", 0.9969, 0.7983, 0.6679], ["O", 0.5377, 0.6552, 0.543], ["Ga", 0.2564, 0.1371, 0.5511], ["Al", 0.4756, 0.526, 0.8381], ["O", 0.6743, 0.4512, 0.6767], ["O", 0.0486, 0.1352, 0.7791], ["O", 0.8387, 0.0315, 0.8571], ["Al", 0.166, 0.231, 0.7706], ["O", 0.8774, 0.6576, 0.8353], ["Al", 0.4018, 0.7512, 0.7898], ["O", 0.2681, 0.1761, 0.8043], ["Al", 0.3471, 0.4558, 0.5899], ["O", 0.8077, 0.4164, 0.853], ["Al", 0.8017, 0.1281, 0.5747], ["O", 0.7093, 0.5718, 0.9709], ["Ga", 0.0447, 0.9747, 0.7787], ["O", 0.2202, 0.3028, 0.8767], ["O", 0.5445, 0.5164, 0.4794], ["Ga", 0.1832, 0.5411, 0.4922], ["O", 0.5556, 0.0477, 0.6379], ["Al", 0.1232, 0.901, 0.927], ["Al", 0.8993, 0.1432, 0.5061], ["O", 0.8335, 0.4269, 0.6179], ["O", 0.2087, 0.7592, 0.5924], ["O", 0.1083, 0.9485, 0.6343], ["Ga", 0.5369, 0.9658, 0.7702], ["O", 0.8648, 0.214, 0.9094], ["O", 0.6992, 0.5899, 0.8924], ["Al", 0.3405, 0.9189, 0.9106], ["O", 0.1708, 0.8265, 0.4914], ["O", 0.5963, 0.0978, 0.7453], ["Ga", 0.2948, 0.0187, 0.8208], ["O", 0.1514, 0.6022, 0.4434], ["O", 0.6556, 0.1161, 0.5626], ["Ga", 0.2988, 0.4843, 0.7805], ["O", 0.2547, 0.4388, 0.9438], ["Al", 0.6901, 0.3212, 0.7011], ["O", 0.7081, 0.8086, 0.8527], ["O", 0.5007, 0.6672, 0.8632], ["O", 0.1628, 0.3779, 0.7933], ["O", 0.2981, 0.7279, 0.6741], ["Ga", 0.1553, 0.7628, 0.5396], ["O", 0.3387, 0.8359, 0.8256], ["O", 0.7611, 0.4762, 0.5387], ["O", 0.3388, 0.9433, 0.6531], ["O", 0.1548, 0.2528, 0.7216], ["O", 0.0886, 0.2568, 0.9563], ["Ga", 0.0739, 0.3248, 0.5262], ["O", 0.9437, 0.8702, 0.8075], ["O", 0.7586, 0.55, 0.7575], ["Al", 0.1521, 0.347, 0.9227], ["O", 0.6652, 0.1863, 0.9749], ["O", 0.1643, 0.0198, 0.5308], ["O", 0.9626, 0.0041, 0.4838], ["O", 0.1851, 0.9493, 0.7142], ["O", 0.4049, 0.5876, 0.6076], ["Al", 0.9062, 0.33, 0.8763], ["O", 0.3862, 0.3665, 0.4576], ["Al", 0.7646, 0.2655, 0.9468], ["Al", 0.4477, 0.5783, 0.5142], ["O", 0.7479, 0.025, 0.6908], ["Ga", 0.7919, 0.7032, 0.746], ["Ga", 0.1918, 0.3055, 0.6156], ["O", 0.1972, 0.471, 0.6014], ["O", 0.8281, 0.1191, 0.759], ["O", 0.1573, 0.9486, 0.8143], ["O", 0.228, 0.9925, 0.9437], ["Al", 0.6816, 0.4479, 0.6237], ["Ga", 0.9178, 0.2215, 0.7894], ["Ga", 0.7912, 0.9025, 0.8195], ["Ga", 0.8438, 0.5348, 0.4911], ["O", 0.0482, 0.3192, 0.6487], ["O", 0.2164, 0.8318, 0.894], ["O", 0.4873, 0.9086, 0.8868], ["O", 0.4276, 0.4026, 0.996], ["Al", 0.92, 0.3871, 0.6597], ["O", 0.9857, 0.4935, 0.479], ["O", 0.1937, 0.3874, 0.4988], ["Ga", 0.6213, 0.1866, 0.6194], ["O", 0.345, 0.7695, 0.7436], ["Ga", 0.9123, 0.5081, 0.7443], ["Ga", 0.3726, 0.639, 0.7117], ["O", 0.0417, 0.8147, 0.9596], ["O", 0.8947, 0.3773, 0.7739], ["Ga", 0.233, 0.9725, 0.4829], ["O", 0.8424, 0.8183, 0.9901], ["Al", 0.0186, 0.9672, 0.5321], ["O", 0.1169, 0.6137, 0.5363], ["Al", 0.8423, 0.1343, 0.6718], ["Al", 0.5324, 0.6639, 0.5925], ["Al", 0.2345, 0.0272, 0.6309], ["O", 0.0344, 0.4032, 0.8916], ["O", 0.9969, 0.6429, 0.6178], ["O", 0.5996, 0.7575, 0.9468], ["O", 0.8578, 0.3416, 0.9782], ["Al", 0.8922, 0.0642, 0.9038], ["O", 0.1169, 0.6933, 0.8195], ["O", 0.4697, 0.2234, 0.8597], ["Ga", 0.332, 0.7235, 0.6229], ["O", 0.376, 0.4128, 0.8214], ["O", 0.7557, 0.849, 0.7611], ["Ga", 0.7459, 0.7153, 0.962], ["O", 0.5444, 0.0558, 0.4849], ["Ga", 0.073, 0.5457, 0.5834], ["O", 0.9711, 0.9309, 0.7324], ["O", 0.3598, 0.9089, 0.4606], ["O", 0.1986, 0.1633, 0.6452], ["O", 0.4813, 0.9523, 0.7158], ["Ga", 0.1945, 0.806, 0.8404], ["Al", 0.056, 0.9388, 0.6869], ["Al", 0.4122, 0.3267, 0.5077], ["O", 0.786, 0.6749, 0.4873], ["Al", 0.6244, 0.1476, 0.5118], ["O", 0.6706, 0.0092, 0.8104], ["O", 0.7611, 0.416, 0.465], ["Al", 0.9785, 0.7176, 0.8059], ["O", 0.2974, 0.5141, 0.7293], ["Ga", 0.5567, 0.6297, 0.9133], ["Ga", 0.7388, 0.4222, 0.7949], ["O", 0.6778, 0.3199, 0.7529], ["O", 0.3281, 0.0423, 0.5882], ["O", 0.4424, 0.5994, 0.9488], ["O", 0.7591, 0.1598, 0.4865], ["O", 0.981, 0.2576, 0.8386], ["O", 0.8393, 0.7553, 0.9175], ["O", 0.4012, 0.4491, 0.54], ["Ga", 0.6477, 0.6094, 0.6791], ["Ga", 0.45, 0.9567, 0.6152], ["O", 0.5628, 0.2902, 0.5109], ["O", 0.5046, 0.4621, 0.8906], ["O", 0.6397, 0.5959, 0.6217], ["O", 0.9423, 0.5146, 0.689], ["O", 0.5261, 0.6521, 0.7046], ["O", 0.9989, 0.9611, 0.9087], ["Al", 0.9043, 0.8706, 0.942], ["Al", 0.6748, 0.451, 0.8751], ["Ga", 0.1056, 0.3563, 0.8433], ["Al", 0.7156, 0.1068, 0.8474], ["Ga", 0.3368, 0.273, 0.8411], ["Al", 0.6918, 0.1778, 0.7714], ["O", 0.1448, 0.2383, 0.5673], ["O", 0.615, 0.211, 0.6779], ["O", 0.537, 0.8179, 0.7938], ["O", 0.3809, 0.8548, 0.9614], ["O", 0.3253, 0.0408, 0.8754], ["Al", 0.9328, 0.6607, 0.6672], ["O", 0.9946, 0.4271, 0.5596], ["Ga", 0.4823, 0.0565, 0.8629], ["O", 0.4711, 0.8001, 0.6077], ["Al", 0.8526, 0.3886, 0.5669], ["Ga", 0.8216, 0.9718, 0.7346], ["O", 0.3965, 0.605, 0.7998]]}, "structure_after_r2scan": {"lattice_angstrom": [[11.782, 0.0, 0.0], [0.0, 11.782, 0.0], [0.0, 0.0, 33.757]], "sites_fractional": [["Ga", 0.021, 0.0212, 0.4331], ["In", 0.2317, 0.2531, 0.4465], ["Ga", 0.0147, 0.5211, 0.4267], ["In", 0.2593, 0.7426, 0.4429], ["Ga", 0.4673, 0.9987, 0.441], ["In", 0.763, 0.2611, 0.4339], ["Ga", 0.4731, 0.4637, 0.4302], ["In", 0.7419, 0.7411, 0.4352], ["As", 0.1127, 0.3668, 0.3925], ["As", 0.3736, 0.1333, 0.395], ["As", 0.1144, 0.8651, 0.3945], ["As", 0.3885, 0.6253, 0.3936], ["As", 0.6079, 0.3574, 0.3897], ["As", 0.8912, 0.1315, 0.3913], ["As", 0.6039, 0.8766, 0.3983], ["As", 0.8797, 0.6314, 0.388], ["Ga", 0.003, 0.2518, 0.3467], ["In", 0.2472, 0.9981, 0.3519], ["Ga", 0.0026, 0.754, 0.3476], ["In", 0.249, 0.4988, 0.3506], ["Ga", 0.49, 0.2388, 0.3477], ["In", 0.7468, 0.9972, 0.3515], ["Ga", 0.5017, 0.7486, 0.3493], ["In", 0.7433, 0.4938, 0.3491], ["As", 0.1151, 0.125, 0.3054], ["As", 0.385, 0.375, 0.3054], ["As", 0.1151, 0.625, 0.3054], ["As", 0.385, 0.875, 0.3054], ["As", 0.6151, 0.125, 0.3054], ["As", 0.885, 0.375, 0.3054], ["As", 0.6151, 0.625, 0.3054], ["As", 0.885, 0.875, 0.3054], ["Ga", 0.0, 0.0, 0.2618], ["In", 0.25, 0.25, 0.2618], ["Ga", 0.0, 0.5, 0.2618], ["In", 0.25, 0.75, 0.2618], ["Ga", 0.5, 0.0, 0.2618], ["In", 0.75, 0.25, 0.2618], ["Ga", 0.5, 0.5, 0.2618], ["In", 0.75, 0.75, 0.2618], ["As", 0.1151, 0.375, 0.2181], ["As", 0.385, 0.125, 0.2181], ["As", 0.1151, 0.875, 0.2181], ["As", 0.385, 0.625, 0.2181], ["As", 0.6151, 0.375, 0.2181], ["As", 0.885, 0.125, 0.2181], ["As", 0.6151, 0.875, 0.2181], ["As", 0.885, 0.625, 0.2181], ["Ga", 0.0, 0.25, 0.1745], ["In", 0.25, 0.0, 0.1745], ["Ga", 0.0, 0.75, 0.1745], ["In", 0.25, 0.5, 0.1745], ["Ga", 0.5, 0.25, 0.1745], ["In", 0.75, 0.0, 0.1745], ["Ga", 0.5, 0.75, 0.1745], ["In", 0.75, 0.5, 0.1745], ["As", 0.1151, 0.125, 0.1309], ["As", 0.385, 0.375, 0.1309], ["As", 0.1151, 0.625, 0.1309], ["As", 0.385, 0.875, 0.1309], ["As", 0.6151, 0.125, 0.1309], ["As", 0.885, 0.375, 0.1309], ["As", 0.6151, 0.625, 0.1309], ["As", 0.885, 0.875, 0.1309], ["Ga", 0.998, 0.0055, 0.0879], ["In", 0.2526, 0.2446, 0.0852], ["Ga", 0.005, 0.4974, 0.0908], ["In", 0.2493, 0.7512, 0.0878], ["Ga", 0.5031, 0.999, 0.0857], ["In", 0.7557, 0.2435, 0.0874], ["Ga", 0.4996, 0.5039, 0.0861], ["In", 0.7407, 0.7608, 0.0846], ["As", 0.1037, 0.3721, 0.0447], ["As", 0.3928, 0.1244, 0.0384], ["As", 0.1177, 0.8845, 0.0458], ["As", 0.3826, 0.6364, 0.0407], ["As", 0.6106, 0.3652, 0.0479], ["As", 0.8876, 0.1227, 0.0396], ["As", 0.5985, 0.8763, 0.0374], ["As", 0.8927, 0.6198, 0.049], ["Ga", 0.9806, 0.2698, 0.9966], ["In", 0.2784, 0.9712, 0.9992], ["Ga", 0.9771, 0.7712, 0.0101], ["In", 0.2581, 0.4798, 0.0063], ["Ga", 0.4986, 0.2634, 0.9943], ["In", 0.7185, 0.0291, 0.9987], ["Ga", 0.4516, 0.7337, 0.9784], ["In", 0.7671, 0.4746, 0.0122], ["O", 0.4269, 0.0339, 0.8062], ["O", 0.1609, 0.0817, 0.4499], ["O", 0.9674, 0.09, 0.6789], ["O", 0.9866, 0.2343, 0.4893], ["O", 0.8172, 0.2796, 0.6868], ["Ga", 0.6379, 0.4175, 0.5029], ["O", 0.6585, 0.3348, 0.9102], ["O", 0.6038, 0.1114, 0.8873], ["Al", 0.5673, 0.0552, 0.6913], ["O", 0.8908, 0.0466, 0.5501], ["O", 0.3269, 0.314, 0.6064], ["O", 0.309, 0.6299, 0.495], ["O", 0.5993, 0.3287, 0.6021], ["O", 0.8332, 0.2484, 0.5507], ["O", 0.5938, 0.4622, 0.8246], ["O", 0.447, 0.2683, 0.94], ["Al", 0.7708, 0.6952, 0.8721], ["O", 0.0105, 0.8389, 0.5594], ["Ga", 0.3053, 0.8776, 0.7031], ["O", 0.7694, 0.1413, 0.624], ["O", 0.807, 0.9991, 0.9446], ["Ga", 0.3995, 0.4338, 0.9391], ["Al", 0.0763, 0.1981, 0.6788], ["O", 0.9261, 0.6598, 0.7554], ["Ga", 0.5299, 0.8085, 0.8486], ["Ga", 0.0429, 0.8024, 0.6142], ["O", 0.7678, 0.6804, 0.6887], ["O", 0.7291, 0.2253, 0.8179], ["O", 0.3197, 0.1988, 0.5095], ["Al", 0.5382, 0.2448, 0.9012], ["O", 0.9743, 0.7961, 0.6668], ["O", 0.5247, 0.6529, 0.5435], ["Ga", 0.2404, 0.1385, 0.5505], ["Al", 0.456, 0.5223, 0.8373], ["O", 0.6549, 0.4439, 0.6772], ["O", 0.028, 0.135, 0.7772], ["O", 0.8223, 0.028, 0.8576], ["Al", 0.1467, 0.2296, 0.7695], ["O", 0.8566, 0.6591, 0.8341], ["Al", 0.3796, 0.748, 0.7895], ["O", 0.2479, 0.1747, 0.8036], ["Al", 0.3295, 0.4519, 0.5891], ["O", 0.7894, 0.415, 0.8519], ["Al", 0.7869, 0.1253, 0.5741], ["O", 0.6992, 0.5693, 0.9692], ["Ga", 0.0239, 0.9745, 0.7774], ["O", 0.2024, 0.2999, 0.8756], ["O", 0.533, 0.5156, 0.4794], ["Ga", 0.1735, 0.5399, 0.492], ["O", 0.5372, 0.042, 0.6365], ["Al", 0.108, 0.9013, 0.9271], ["Al", 0.8845, 0.1404, 0.505], ["O", 0.8139, 0.4219, 0.6178], ["O", 0.1897, 0.7571, 0.5923], ["O", 0.0877, 0.9454, 0.6333], ["Ga", 0.5108, 0.96, 0.7674], ["O", 0.8449, 0.2122, 0.9075], ["O", 0.6801, 0.589, 0.8905], ["Al", 0.3239, 0.9193, 0.9099], ["O", 0.1584, 0.8257, 0.4912], ["O", 0.5799, 0.0867, 0.7436], ["Ga", 0.2744, 0.0171, 0.8201], ["O", 0.1413, 0.6016, 0.4434], ["O", 0.6408, 0.1143, 0.562], ["Ga", 0.2791, 0.4801, 0.7801], ["O", 0.2377, 0.437, 0.9428], ["Al", 0.6701, 0.3132, 0.7017], ["O", 0.6882, 0.8086, 0.8512], ["O", 0.4817, 0.6646, 0.8617], ["O", 0.1426, 0.3771, 0.7919], ["O", 0.2806, 0.7226, 0.6735], ["Ga", 0.139, 0.7611, 0.539], ["O", 0.3159, 0.8353, 0.8241], ["O", 0.7472, 0.474, 0.5383], ["O", 0.3166, 0.9379, 0.6515], ["O", 0.1418, 0.2471, 0.7202], ["O", 0.0698, 0.2536, 0.9539], ["Ga", 0.0564, 0.3267, 0.5236], ["O", 0.9222, 0.8708, 0.806], ["O", 0.7357, 0.5457, 0.7567], ["Al", 0.1352, 0.3459, 0.9217], ["O", 0.6494, 0.1859, 0.9733], ["O", 0.1495, 0.0195, 0.5302], ["O", 0.9504, 0.0031, 0.4827], ["O", 0.1646, 0.9444, 0.7129], ["O", 0.3866, 0.5838, 0.6069], ["Al", 0.889, 0.3294, 0.8753], ["O", 0.3759, 0.3656, 0.4571], ["Al", 0.7486, 0.2664, 0.9461], ["Al", 0.4358, 0.5765, 0.5143], ["O", 0.7303, 0.0186, 0.6894], ["Ga", 0.7693, 0.6999, 0.7459], ["Ga", 0.1714, 0.3034, 0.614], ["O", 0.1796, 0.4687, 0.6009], ["O", 0.8093, 0.1122, 0.7586], ["O", 0.1357, 0.9489, 0.8134], ["O", 0.2139, 0.9932, 0.943], ["Al", 0.6621, 0.4423, 0.6241], ["Ga", 0.8963, 0.2194, 0.7885], ["Ga", 0.7716, 0.9055, 0.8196], ["Ga", 0.8328, 0.5321, 0.4909], ["O", 0.0283, 0.3162, 0.6483], ["O", 0.1993, 0.8325, 0.8933], ["O", 0.469, 0.9073, 0.8849], ["O", 0.4151, 0.4032, 0.9944], ["Al", 0.9001, 0.383, 0.6596], ["O", 0.9746, 0.4891, 0.4786], ["O", 0.1807, 0.3861, 0.4981], ["Ga", 0.6045, 0.1813, 0.6182], ["O", 0.3246, 0.7662, 0.7431], ["Ga", 0.8887, 0.5061, 0.7436], ["Ga", 0.354, 0.6353, 0.7117], ["O", 0.0272, 0.8132, 0.9589], ["O", 0.8738, 0.374, 0.772], ["Ga", 0.2213, 0.9713, 0.4827], ["O", 0.8293, 0.8131, 0.9892], ["Al", 0.0043, 0.9657, 0.531], ["O", 0.1031, 0.6116, 0.5358], ["Al", 0.8237, 0.1301, 0.6715], ["Al", 0.5151, 0.6606, 0.5929], ["Al", 0.214, 0.0238, 0.6292], ["O", 0.0175, 0.4021, 0.8901], ["O", 0.9776, 0.6396, 0.6172], ["O", 0.5823, 0.7539, 0.9455], ["O", 0.8443, 0.3416, 0.9766], ["Al", 0.8778, 0.0624, 0.9041], ["O", 0.0961, 0.6945, 0.8178], ["O", 0.4552, 0.2211, 0.8582], ["Ga", 0.3129, 0.7191, 0.6221], ["O", 0.3565, 0.4088, 0.8208], ["O", 0.7333, 0.846, 0.7607], ["Ga", 0.7292, 0.7147, 0.9614], ["O", 0.5303, 0.0527, 0.4849], ["Ga", 0.0559, 0.5441, 0.5825], ["O", 0.9514, 0.9279, 0.7312], ["O", 0.3478, 0.9078, 0.4601], ["O", 0.178, 0.1599, 0.6434], ["O", 0.4583, 0.9474, 0.7135], ["Ga", 0.1724, 0.8064, 0.8401], ["Al", 0.0354, 0.9356, 0.6858], ["Al", 0.4001, 0.3248, 0.5073], ["O", 0.779, 0.6735, 0.4873], ["Al", 0.6108, 0.1457, 0.511], ["O", 0.6534, 0.0182, 0.8103], ["O", 0.7494, 0.4157, 0.4644], ["Al", 0.9574, 0.7179, 0.8046], ["O", 0.2815, 0.5087, 0.7288], ["Ga", 0.5381, 0.6275, 0.9122], ["Ga", 0.7171, 0.4127, 0.7941], ["O", 0.6561, 0.3074, 0.7534], ["O", 0.3104, 0.0403, 0.5874], ["O", 0.4218, 0.5986, 0.9468], ["O", 0.7449, 0.157, 0.4854], ["O", 0.9628, 0.2572, 0.8371], ["O", 0.8205, 0.7568, 0.9162], ["O", 0.3877, 0.4469, 0.5396], ["Ga", 0.6283, 0.6018, 0.6798], ["Ga", 0.4293, 0.953, 0.6142], ["O", 0.5506, 0.2886, 0.51], ["O", 0.4861, 0.4603, 0.8894], ["O", 0.62, 0.5903, 0.6225], ["O", 0.9211, 0.5116, 0.6885], ["O", 0.5076, 0.6466, 0.7054], ["O", 0.9843, 0.96, 0.9081], ["Al", 0.889, 0.8685, 0.9419], ["Al", 0.6563, 0.4494, 0.874], ["Ga", 0.0884, 0.353, 0.8424], ["Al", 0.7026, 0.1092, 0.8492], ["Ga", 0.3198, 0.2685, 0.8408], ["Al", 0.6714, 0.1627, 0.7733], ["O", 0.1258, 0.2382, 0.5654], ["O", 0.5972, 0.2043, 0.677], ["O", 0.5151, 0.8159, 0.7928], ["O", 0.3669, 0.8553, 0.9597], ["O", 0.3089, 0.0409, 0.8739], ["Al", 0.9117, 0.6577, 0.6665], ["O", 0.9776, 0.4258, 0.559], ["Ga", 0.4662, 0.0544, 0.8607], ["O", 0.4515, 0.7964, 0.6072], ["Al", 0.8365, 0.386, 0.5668], ["Ga", 0.8012, 0.9663, 0.7338], ["O", 0.3746, 0.602, 0.7995]]}, "definitions": "The barrier for holes is the channel's valence edge less the insulator's, and that for electrons is the insulator's conduction edge less the channel's. By our own rule, the glass's valence edge passes over one filled level for every 20 anions, which in oxides usually puts it 0.2 to 0.7 eV under the highest, and with nitrogen can put it further. Its conduction edge passes over up to as many empty levels that are spread over fewer than ten atoms.", "run_times": ["r²SCAN and HSE06 on the channel's crystal in our DFT code (8 atoms): 279 s on 16 vCPUs (AMD EPYC).", "melt, quench and vibrations of the glass with PET-MAD, 6 runs (125 atoms): 2,563 to 3,198 s each on 4 vCPUs (AMD EPYC).", "r²SCAN relaxation of the glass in our DFT code, 6 runs (125 atoms): 83 to 258 s each on 16 vCPUs (AMD EPYC).", "levels of the glass in our DFT code, once with HSE06 and twice with dielectric-dependent PBE0, 6 runs (125 atoms): 264 to 330 s each on 16 vCPUs (AMD EPYC).", "melt and quench of the insulator on the channel with PET-MAD, 10 runs (270 atoms): 1,640 to 2,288 s each on 16 vCPUs (AMD EPYC).", "r²SCAN relaxation of the stack in our DFT code, 10 runs (270 atoms): 268 to 981 s each on 16 vCPUs (AMD EPYC, Intel Xeon)."]}